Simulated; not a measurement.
{"formula": "K2Sn(SO4)2", "space_group": "R-3m", "property": "refractive index and optical absorption", "method": {"name": "r²SCAN by independent particles, moved to HSE06's gap, without excitons, local fields, phonons or spin–orbit coupling", "program": "dft", "known_error": "In our tests on 54 crystals with direct gaps over 1.2 eV, it missed the refractive index measured below the gap by 3% on average, while Abbe numbers were about a quarter too high, and absorption near the edge was often only half the measured."}, "notes": ["Coordinates of k are in the reciprocal axes of the conventional cell.", "The remaining notes are on the crystal's structure and ground state.", "The gap in r²SCAN is typically 20 to 30% too narrow, by our tests."], "caution": "Some of these results are doubtful; see the notes after them.", "structure": {"cell": {"a": 5.473, "c": 20.696}, "sites": [["K", "6c", 0, 0, 0.2014], ["Sn", "3a", 0, 0, 0], ["S", "6c", 0, 0, 0.4007], ["O", "6c", 0, 0, 0.3297], ["O", "18h", 0.1478, 0.8522, 0.5747]], "relaxed_in": "r²SCAN", "starting_structure": "a calculated one, made by putting other elements into a structure from the Materials Project or the Crystallography Open Database and relaxing it with the learned potential PET-OMat"}, "values": {"refractive_index_at_long_wavelengths": 1.75, "electronic_permittivity": 3.07, "refractive_index_at_589_nm": 1.78, "refractive_index_at_589_nm_by_polarisation": {"across c": 1.79, "along c": 1.76}, "birefringence_at_long_wavelengths": 0.016, "birefringence_at_589_nm": 0.023, "abbe_number": 40, "onset_of_direct_absorption_at_1_per_μm_eV": 5.44, "onset_above_band_gap_eV": 0.2, "onset_of_direct_absorption_at_10_per_μm_eV": 5.46, "direct_absorption_at_589_nm_per_μm": 0, "efficiency_of_an_ideal_solar_cell_0.5_μm_thick_by_direct_absorption_percent": 0.0}, "ground_state": {"method": "r²SCAN", "program": "dft", "energy_above_hull_meV_per_atom": 38, "magnetic_order": "none"}, "notes_on_the_results": {"notes": ["Every transition is moved up by 0.83 eV, which makes the least direct gap 5.44 eV, as in HSE06. The band gap in HSE06 is 5.23 eV, and without phonons nothing is absorbed between the two.", "The transition across r²SCAN's least direct gap, at the zone-boundary point k = (0.5, 0, 0.5), is allowed: its Kane energy 2|p|²/m is 1.67 eV, as a mean over polarisations (2.5 across c and 0.10 along c).", "Some polarisation reaches 1 per μm at 5.44 eV, and at 5.52 eV all of them do, a spread of 0.09 eV. By axis, it is first reached at 5.44 eV across c and 5.52 eV along c.", "Up to 12 eV, the mean ε₂, smoothed by 0.1 eV, has 7 peaks, of which the lowest in energy and the most prominent are 2.4 at 5.7 eV, 4.2 at 7.4 eV, 2.0 at 8.2 eV and 3.3 at 10.8 eV.", "Spin–orbit coupling, which is left out, narrows the least direct gap by 0.07 eV, and may move the onsets by as much.", "The onsets share the error of HSE06's gap. In our tests on crystals other than halides to which it gave 4 to 6 eV, HSE06 missed 14 measured band gaps by 0.4 eV on average, nearly always too narrow, and 28 edges of absorption by as much, either way."]}, "run_times": {"this_property": ["HSE06 single point with band energies (13 atoms, 36 k-points, bands at 4 k-points): 14 s on 16 vCPUs (AMD EPYC).", "r²SCAN single point with independent-particle optics (13 atoms, 108 k-points, 85 bands, k·p interpolation between the k-points): 36 s on 4 vCPUs (Intel Xeon).", "r²SCAN single point with independent-particle optics (13 atoms, 108 k-points, 1 k-point for the optics, 25 empty bands): 16 s on 4 vCPUs (Intel Xeon).", "Together these used 7.2 vCPU-minutes."]}}